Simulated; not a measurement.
{"formula": "InSiTe3", "space_group": "C2/m", "property": "large polarons", "method": {"name": "r²SCAN+rVV10, by Fröhlich's model and Feynman's solution of it, from the band masses, the Born charges and the vibrations at Γ, with the response to a field in r²SCAN", "program": "dft", "known_error": "In our tests on six simple semiconductors and halides, the electrons' coupling lay within 20% of the value that follows from measurements in five (listed by Devreese, arXiv:cond-mat/0004497) and was half of it in CuCl (whose measured phonon we took from memory), and holes, edges of d or f bands and compounds of Pb, Bi or Po weren't tested."}, "notes": ["Spin–orbit coupling is left out. Where an edge is made of the levels of In or Te, other than s levels, it can change that carrier's mass severalfold, and the other values change with the mass.", "Masses are in electron masses, at the polar phonons' energy from each band edge, and α is the Fröhlich coupling. The model leaves out short-range forces, which can trap a carrier whatever its α.", "Here k is in the reciprocal vectors of the cell that is given.", "The remaining notes are on the crystal's structure and ground state.", "Without spin–orbit coupling, a narrow gap in r²SCAN+rVV10 of a compound of Sb, Te, Hg or Tl can be too wide as well as too narrow.", "With spin–orbit coupling a gap in r²SCAN+rVV10 is usually too narrow, so it needn't be nearer the real one than the gap without."], "caution": "Some of these results are doubtful; see the notes after them.", "structure": {"cell": {"a": 7.067, "b": 12.245, "c": 7.675, "beta": 107.58}, "sites": [["In", "4g", 0, 0.1669, 0], ["Si", "4i", 0.4477, 0, 0.8418], ["Te", "4i", 0.2461, 0, 0.2591], ["Te", "8j", 0.2449, 0.1696, 0.7413]], "relaxed_in": "r²SCAN+rVV10", "starting_structure": "a calculated one from the Alexandria database"}, "values": {"electron_frohlich_coupling": 0.676, "electron_polaron_binding_meV": 11, "electron_polaron_mass_m_e": 0.52, "hole_frohlich_coupling": 0.633, "hole_polaron_binding_meV": 11, "hole_polaron_mass_m_e": 0.48, "mean_longitudinal_polar_phonon_meV": 17}, "ground_state": {"method": "r²SCAN+rVV10", "program": "dft", "energy_above_hull_meV_per_atom": 0, "magnetic_order": "none"}, "notes_on_the_results": {"notes": ["ε∞ is 10.29 and ε₀ is 16.0, and 1/ε∞ − 1/ε₀, as a mean over directions, is 0.0325. The longitudinal polar modes that screen most lie between 12 and 44 meV. One mean stands for them only roughly.", "Electrons, at a point near k = (0.61, 0, −0.4): the conductivity mass is 0.45, and α uses ⟨√m⟩² = 0.51. Summed over the polar modes, α is 0.68, and with a mean phonon of 17 meV the length √(ħ/2mω) is 21.1 Å. The polaron is bound by 11.4 meV, and its mass is 0.52. With the band's anisotropy, the coupling is taken to add to the polaron's mass as α = 0.80 would in a round band. By direction and band, the masses run from about 0.25 to 1.2 or more, so one mass stands for them only roughly.", "Holes, at a point near k = (0.33, 1, −0.4): the conductivity mass is 0.42, and α uses ⟨√m⟩² = 0.48. Summed over the polar modes, α is 0.63, and with a mean phonon of 17 meV the length √(ħ/2mω) is 21.7 Å. The polaron is bound by 10.7 meV, and its mass is 0.48. With the band's anisotropy, the coupling is taken to add to the polaron's mass as α = 0.77 would in a round band. By direction and band, the masses run from about 0.27 to 1.7 or more, so one mass stands for them only roughly. Another valley at a point near k = (0, 0.04, 0.5), 0.08 eV further from the gap, is left out.", "With so narrow a calculated gap, ε∞ and a light band's mass can be far off, and the polarons' values with them."]}, "run_times": {"this_property": ["r²SCAN+rVV10 finite-difference Γ-point phonons with their ground state (10 atoms, 80 k-points): 81 s on 16 vCPUs (AMD EPYC).", "r²SCAN DFPT permittivity and Born charges with their ground state (10 atoms, 80 k-points, 7×7×7 k-mesh for the density and further k-points of its own for the field's response): 2.8 min on 16 vCPUs (AMD EPYC).", "r²SCAN+rVV10 single point with band energies, 5 runs (10 atoms, 80 k-points): from 7 s (bands at 33 k-points) to 18 s (bands at 197 k-points) on 16 vCPUs (AMD EPYC), summing to 57 s.", "r²SCAN+rVV10 single point with band energies, 3 runs (10 atoms, 80 k-points): from 11 s to 12 s (both of those: bands at 1 k-point) on 4 vCPUs (AMD EPYC), summing to 35 s.", "Together these used 84 vCPU-minutes."]}}